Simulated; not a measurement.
{"formula": "HfAu", "space_group": "P4/nmm", "property": "relaxed structure and ground state", "method": {"name": "PBE0", "program": "dft", "in_general": "The crystal is relaxed with density functional theory in a plane-wave PAW code, using PBE0, a hybrid functional with a quarter of exact exchange, with spin. DFT starts from a learned potential's guess (PET-MAD or PET-OMat) where that lies near the starting structure, and from the starting structure too where the guess goes far. A few collinear magnetic orders are tried wherever a moment survives, and the relaxation keeps the starting symmetry unless such an order lowers it. All this is at 0 K, for perfectly ordered crystals, without zero-point energy, spin–orbit coupling, a Hubbard U or long-range dispersion forces. Here r²SCAN relaxes each crystal first and searches its magnetic orders. PBE0 then relaxes it again on a coarser k-mesh, and its energy is corrected to the usual mesh by the change that r²SCAN shows between the two. In HSE06, where we tested it, that leaves an error of about 2 meV per atom in an insulator, and up to 20 in a metal. Where both functionals give a crystal no moments and a gap of over 0.15 eV, and r²SCAN shows that the coarser mesh displaces its structure, that is corrected in the same way."}, "notes": ["PBE0 began from r²SCAN's result, and ran on a coarser k-mesh. Its energy is corrected to the usual mesh by the change that r²SCAN shows between the two, which in a metal leaves it uncertain by 5 to 20 meV per atom."], "structure": {"origin_choice": 2, "cell": {"a": 3.486, "c": 6.388}, "sites": [["Hf", "2c", 0.25, 0.25, 0.1482], ["Au", "2c", 0.25, 0.25, 0.6255]], "relaxed_in": "PBE0", "starting_structure": "a calculated one from the Materials Project", "before_relaxation": {"space_group": "P4/nmm", "origin_choice": 2, "cell": {"a": 3.484, "c": 6.321}, "sites": [["Hf", "2c", 0.25, 0.25, 0.1484], ["Au", "2c", 0.25, 0.25, 0.6286]]}}, "values": {"volume_Å3_per_atom": 19.41, "density_g_per_cm3": 16.06, "formation_energy_eV_per_atom": -0.559, "band_gap_eV": 0.0, "magnetic_order": "none"}, "notes_on_the_results": {"notes": ["Relaxed HfAu: space group P4/nmm, 4 atoms in the primitive cell, 19.41 Å³ per atom, 16.06 g/cm³", "Neighbours: Hf has 6 Au (4 at 2.86, 1 at 3.05 and 1 at 3.34 Å) and 8 Hf (4 at 3.11 and 4 at 3.49 Å). Au has 6 Hf (4 at 2.86, 1 at 3.05 and 1 at 3.34 Å) and 4 Au at 2.94 Å.", "Formation energy: −0.559 eV per atom, from hcp Hf (space group P6_3/mmc) and fcc Au (space group Fm-3m).", "Magnetism: no moments. No lower state with moments came from a search in r²SCAN.", "r²SCAN had relaxed the crystal to 19.28 Å³ per atom.", "Band gap (PBE0): none, so it is a metal."]}, "run_times": {"this_calculation": ["r²SCAN single point, 6 runs (4 atoms): from 4 s (392 k-points, light settings) to 12 s (2,700 k-points) on 4 vCPUs, summing to 37 s.", "r²SCAN relaxation (4 atoms, 486 k-points, 6 steps): 8 s on 4 vCPUs (Intel Xeon).", "r²SCAN relaxation (4 atoms, 2,744 k-points, 4 steps): 22 s on 16 vCPUs (Intel Xeon).", "PBE0 relaxation (4 atoms, 405 k-points, 6 steps): 8.3 min on 16 vCPUs (Intel Xeon).", "Together these used 2.4 vCPU-hours."]}}